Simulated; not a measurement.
{"formula": "Sr5Cr5O14", "space_group": "R-3m", "property": "orbital make-up of the electronic states", "method": {"name": "r²SCAN+U (U = 1 eV on Cr), with Löwdin's projections of the states", "program": "our DFT code", "known_error": "In our tests on eleven compounds of Cr to Ni, VASP's U, which acts on other orbitals than our DFT code's, gave the d states 1 to 9 points more of the valence edge, in one made the lowest empty state another band's, and moved the d states' centre up by up to 0.4 eV and the anion's p down by up to 0.6 in the five where those were compared, while another choice of orbitals often changes a share by 10 to 60% of itself."}, "notes": ["Our DFT code projects the states on free atoms' orbitals, made orthogonal by Löwdin's method, and our own script averages over energy, so counts and shares are approximate.", "A shell's centre is the mean energy of the middle 80% of its filled states, over all its element's atoms, and its marks are the means around their 10% and 90% points. Its count includes its share of the bonds, so a formally empty shell has one too.", "What a shell has below the lowest energy that is counted, as in the 2s bands of N, O and F, is left out, so its count can be short.", "Energies are from the Fermi level, and states are counted down to −12 eV. A shell may have gaps between its marks, so its centre is a mean and needn't be a level. Weight in a distant band can pull a mark far out, and the centre too.", "The U lowers the filled states of the shell that it acts on and raises the empty ones, so these figures depend on its size.", "Densities of states are of both spins, and are converged to about 5%, except beside narrow peaks and in dips. Those at the Fermi level are averaged over about 0.1 eV, so beside a steep edge they take in its tail.", "The rest of the states lies in shells that aren't named, such as most elements' outer s, or in no orbital, as between the atoms. Most metals' empty p shells aren't projected on, so their neighbours' counts and shares take in part of that weight.", "The empty d shell of Sr is projected on for the shares, and not for the counts.", "The d shell of Sr is wide enough to take in part of the neighbours' states, so its weight at the Fermi level can be too high.", "The remaining notes are on the crystal's structure and ground state.", "r²SCAN+U can choose the wrong magnetic order, or give one to a crystal that really has none."], "caution": "The crystal's structure or ground state is in some doubt; see the notes after the results.", "values": {"filled_shells": {"Cr 3d": {"electrons_per_atom": 4.1, "centre_eV": -3.31, "lower_mark_eV": -5.7, "upper_mark_eV": -0.3}, "O 2p": {"electrons_per_atom": 5.1, "centre_eV": -3.65, "lower_mark_eV": -5.6, "upper_mark_eV": -1.3}}, "states_at_the_fermi_level_per_eV_per_atom": 0.39, "mean_states_per_eV_per_atom_in_ranges_from_the_fermi_level": {"−1.5 to 0 eV": 0.41, "−0.3 to 0 eV": 0.61, "0 to 0.3 eV": 0.13, "0 to 1.5 eV": 0.026}, "shares_at_the_fermi_level_percent": {"Cr 3d": 49, "O 2p": 46, "Sr 4d": 2, "the rest": 3}, "states_at_the_fermi_level_per_eV_per_atom_of_its_element": {"Sr 4d": 0.043, "Cr 3d": 0.91, "O 2p": 0.31}}, "structure": {"cell": {"a": 5.503, "c": 34.543}, "sites": [["Sr", "3a", 0, 0, 0], ["Sr", "6c", 0, 0, 0.1929], ["Sr", "6c", 0, 0, 0.4098], ["Cr", "3b", 0, 0, 0.5], ["Cr", "6c", 0, 0, 0.1015], ["Cr", "6c", 0, 0, 0.2901], ["O", "6c", 0, 0, 0.3389], ["O", "18h", 0.1643, 0.8357, 0.9369], ["O", "18h", 0.1663, 0.8337, 0.133]], "relaxed_in": "r²SCAN+U (U = 1 eV on Cr)", "starting_structure": "a calculated one from the Materials Cloud three-dimensional crystals database, as copied in the data set Massive Atomic Diversity"}, "ground_state": {"method": "r²SCAN+U", "program": "our DFT code", "energy_above_hull_meV_per_atom": 19, "magnetic_order": "ferrimagnetic", "kind_of_order_is_decided_in_this_method": false}, "notes_on_the_results": {"notes": ["Within 1.5 eV of the Fermi level the density of states, per eV and atom and averaged over about 0.1 eV, is highest (0.80) at −0.25 eV. It stays above half of that from −0.62 to −0.03 eV. Within 1.5 eV of the Fermi level it is lowest (0.000) at +1.00 eV.", "The remaining notes are on the crystal's structure and ground state.", "The electrons with a U may settle in several states, and this is the lowest that a search found in this cell.", "The ground state's Fermi level lies about 0.1 eV below a gap of about 1.8 eV, with 1 hole between them for every 24 atoms. A functional without exact exchange, or a high symmetry, can spread out a carrier that the real crystal traps.", "The crystal comes out as a metal with its U, which suits insulators: a U favours moments, and an order of charges or orbitals that would open a gap can be missed."]}, "run_times": {"this_property": ["Our DFT code, r²SCAN+U single point with density of states, 2 runs (24 atoms, 8×8×8 k-mesh, 14×14×14 k-mesh for the density of states, spin-polarised): 6.0 to 7.5 min each on 16 vCPUs (AMD EPYC).", "Of these, the runs added for the analysis of the shells (methods run: r²SCAN+U) used 96 vCPU-minutes.", "Of these, the runs added for the analysis of the Fermi level (methods run: r²SCAN+U) used 2.0 vCPU-hours.", "A calculation may also rest on runs that weren't added for it."]}}